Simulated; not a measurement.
{"formula": "ZnTeO3", "space_group": "P2_1/c", "property": "spin–orbit splittings at the band edges", "method": {"name": "r²SCAN with spin–orbit coupling", "program": "dft", "known_error": "In our tests on 11 semiconductors with no atom heavier than tellurium, r²SCAN's split-off energies were typically 5% under the measured ones (in Carrier and Wei, arXiv:cond-mat/0403409), while its gaps are usually too narrow, and its spin splittings have had only one test against measurement (Sakano et al., arXiv:1205.3005)."}, "notes": ["The bands, and so the gap, were made self-consistent with spin–orbit coupling, with no atom moved.", "The crystal has an inversion, which with time reversal keeps every level twofold, so no band's spins are split.", "The remaining notes are on the crystal's structure and ground state.", "The gap in r²SCAN is typically 20 to 30% too narrow, by our tests."], "structure": {"cell": {"a": 5.342, "b": 9.188, "c": 7.646, "beta": 129.01}, "sites": [["Zn", "4e", 0.1686, 0.0413, 0.3978], ["Te", "4e", 0.3396, 0.7041, 0.6012], ["O", "4e", 0.077, 0.1415, 0.1348], ["O", "4e", 0.2042, 0.6088, 0.1178], ["O", "4e", 0.3821, 0.6335, 0.8595]], "relaxed_in": "r²SCAN", "starting_structure": "a calculated one from the Open Quantum Materials Database"}, "values": {"r²SCAN_gap_without_the_coupling_eV": 2.92, "r²SCAN_gap_with_the_coupling_eV": 2.9, "valence_top_at": "Γ", "conduction_bottom_at": "Γ", "valence_spin_splitting_meV": 0, "valence_spin_splitting_coefficient_α_eV_Å": 0, "conduction_spin_splitting_meV": 0, "conduction_spin_splitting_coefficient_α_eV_Å": 0}, "ground_state": {"method": "r²SCAN", "program": "dft", "energy_above_hull_meV_per_atom": 33, "magnetic_order": "none"}, "notes_on_the_results": {"notes": ["Without the coupling, neither edge is a threefold level that lies clear of the other bands, so no split-off energy is given.", "The remaining notes are on the crystal's structure and ground state.", "Another structure of this formula, a measured one (COD 1528556) in space group Pbca, lies 33 meV per atom below the crystal."]}, "run_times": {"this_property": ["r²SCAN+SOC single point with band energies (20 atoms, 36 k-points, with a search for the band edges over many further k-points): 16 s on 16 vCPUs (AMD EPYC)."]}}